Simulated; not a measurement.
{"formula": "GdAu2O4", "space_group": "C2/c", "property": "Mössbauer parameters", "of": {"nucleus": "197Au"}, "method": {"name": "r²SCAN", "program": "dft", "known_error": "Those of linear gold(I) were 11 to 38% too small, and those of square-planar gold(III) up to 1.9 mm/s off, most of all where the measured one is near zero. These runs use the DFT code's usual PAW data, as the ground state did."}, "notes": ["The hyperfine field rests on the calculated magnetic order, leaves out its orbital and dipolar parts, which can be as large, and isn't given as a value. It has hardly been tested at this nucleus, and may be several times off.", "Spin–orbit coupling is left out, which can move the gradients at and beside Gd and Au. In our tests it moved some heavy elements' by next to nothing, and Bi's in Bi₂Se₃ by over half.", "The gradients are those of the magnetic state, whose order, uneven filling of the orbitals or slight distortion can give a site a gradient or an asymmetry that the structure's symmetry forbids.", "The line was fitted to shifts from −1.47 to +2.45 mm/s, so one outside that range may be further off.", "The remaining notes are on the crystal's structure and ground state.", "r²SCAN can choose the wrong magnetic order, or give one to a crystal that really has none."], "caution": "The crystal's structure or ground state is in some doubt; see the notes after the results.", "values": {"sites": {"Au1": {"isomer_shift_mm_per_s": null, "quadrupole_splitting_mm_per_s": 1.95, "Vzz_1e21_V_per_m2": 17.0, "asymmetry": 0.73, "Vzz_axis": "at 87° to its shortest bond (to O)", "contact_hyperfine_field_T": null}, "Au2": {"isomer_shift_mm_per_s": null, "quadrupole_splitting_mm_per_s": -1.33, "Vzz_1e21_V_per_m2": -11.7, "asymmetry": 0.67, "Vzz_axis": "at 32° to its shortest bond (to O)", "contact_hyperfine_field_T": null}}}, "structure": {"cell": {"a": 8.38, "b": 10.083, "c": 5.971, "beta": 133.08}, "sites": [["Gd", "4e", 0, 0.3757, 0.25], ["Au", "4a", 0, 0, 0], ["Au", "4c", 0.25, 0.25, 0], ["O", "8f", 0.1725, 0.1823, 0.2322], ["O", "8f", 0.1836, 0.4269, 0.0804]], "relaxed_in": "r²SCAN", "starting_structure": "a guess, made by putting other elements into another crystal's structure, and relaxing or resizing it with learned potentials"}, "ground_state": {"method": "r²SCAN", "program": "dft", "energy_above_hull_meV_per_atom": 39, "magnetic_order": "antiferromagnetic", "kind_of_order_is_decided_in_this_method": false}, "notes_on_the_results": {"notes": ["The parameters are for atoms at rest. Velocities are for the γ ray of 77.3 keV. The splitting has the sign of eQVzz, for the ground level's tabulated quadrupole moment Q of +547 mb (Stone, IAEA, INDC(NDS)-0833, 2021). A site's number counts its element's sites in the structure's order.", "At Au1 the isomer shift comes out as −1.74 mm/s.", "At Au1 the calculation gives a contact hyperfine field of size 139.3 T.", "At Au2 the isomer shift comes out as +1.21 mm/s.", "At Au2 the calculation gives a contact hyperfine field of size 3.3 T.", "By Löwdin's projections in the DFT code, Au1's d orbitals hold 9.34 electrons, and dxy + dx²−y² − (dxz + dyz)/2 − dz² is −0.37, with z along the axis of Vzz; Au2's d orbitals hold 9.03 electrons, and dxy + dx²−y² − (dxz + dyz)/2 − dz² is +0.36, with z along the axis of Vzz. These counts move charge from anions to cations, so they compare only between sites with like neighbours, and to about 0.03 electron. A positive imbalance makes Vzz more positive, but uneven p orbitals, which aren't counted, often outweigh it.", "The isomer shift is against a source in Pt, from the density at the nucleus by a straight line that is fitted to the measured shifts of 12 sites. It misses those by nearly a fifth of their range, so the shift isn't given as a value.", "The remaining notes are on the crystal's structure and ground state.", "The magnetic order is undecided, since the lowest states are too close to rank with confidence.", "The gap depends on the order: in r²SCAN and on the same k-points, another state, with a net moment of 7.0 μB per formula unit, has a gap that is 0.11 eV narrower.", "Without a U, the gap in r²SCAN of a compound with moments on an open d shell can be several times too narrow."]}, "run_times": {"this_property": ["r²SCAN single point with electric field gradients (28 atoms, 100 k-points, spin-polarised): 1.7 min on 16 vCPUs (Intel Xeon).", "r²SCAN single point (28 atoms, 100 k-points, spin-polarised): 69 s on 16 vCPUs (AMD EPYC).", "Together these used 45 vCPU-minutes."]}}